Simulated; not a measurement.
{"formula": "Ca2Ag3TaO6", "space_group": "C2/m", "property": "Seebeck coefficient against doping and temperature", "of": {"carriers": "electrons"}, "method": {"name": "Boltzmann equation at a constant relaxation time, on HSE06's bands with spin–orbit coupling, as our own script fitted them to its levels and r²SCAN's", "program": "The DFT code and BoltzTraP2 26.3.1", "known_error": "In our only tests with gaps over 1 eV in r²SCAN, on three oxides and TiCoSb, whose gaps reach 2.2 eV, it fell short of all 14 measured coefficients, typically by a third."}, "notes": ["BoltzTraP2 interpolated the bands from 492 k-points that symmetry leaves distinct, and misses further points near the edges by about 1 meV.", "Each mass is that of one parabolic band with as many electrons and the same conductivity or Seebeck coefficient.", "The values without an axis are for grains of all orientations side by side. In so low a symmetry the axes are the conductivity's principal ones, which are found anew at each doping and temperature.", "While one sign of carrier conducts, the coefficient depends on how the relaxation time changes with energy, and not on its length. The second set of values has scattering in proportion to the density of states, which in doped crystals missed measurements by more, nearly always falling short, and sometimes had the wrong sign.", "Doping only moves the Fermi level in the static crystal's bands, which is crude at 10²¹ per cm³. Phonon drag and polarons are left out, and whether the crystal can be so doped or so heated isn't calculated.", "The remaining notes are on the crystal's structure and ground state.", "r²SCAN puts Cu's and Ag's filled d levels too high, so such a compound's gap is typically 0.8 to 1.5 eV too narrow, and can close."], "caution": "Some of these results are doubtful; see the notes after them.", "structure": {"cell": {"a": 5.827, "b": 10.102, "c": 6.546, "beta": 107.6}, "sites": [["Ag", "2a", 0, 0, 0], ["Ag", "4g", 0, 0.3477, 0], ["Ca", "4h", 0, 0.1667, 0.5], ["Ta", "2d", 0, 0.5, 0.5], ["O", "4i", 0.1522, 0, 0.3289], ["O", "8j", 0.0871, 0.3547, 0.3299]], "relaxed_in": "r²SCAN", "starting_structure": "a guess, made by putting other elements into another crystal's structure, and relaxing or resizing it with learned potentials"}, "values": {"net_doping_per_cm3": [1e+18, 1e+19, 1e+20, 1e+21], "seebeck_coefficient_microvolt_per_K": {"300 K": [-443, -250, -91, -25], "600 K": [-535, -339, -157, -59], "900 K": [-594, -397, -209, -89]}, "seebeck_coefficient_with_scattering_by_density_of_states_microvolt_per_K": {"300 K": [-391, -202, -58, 10], "600 K": [-481, -285, -109, 11], "900 K": [-531, -334, -147, -2]}, "seebeck_coefficient_by_axis_microvolt_per_K": {"best conducting": {"300 K": [-444, -251, -91, -27], "600 K": [-537, -340, -159, -60], "900 K": [-596, -399, -212, -89]}, "second": {"300 K": [-442, -248, -88, -24], "600 K": [-531, -335, -153, -59], "900 K": [-589, -392, -204, -92]}, "third": {"300 K": [-442, -249, -90, -20], "600 K": [-533, -337, -154, -54], "900 K": [-590, -393, -205, -87]}}, "conductivity_over_relaxation_time_1e18_per_ohm_m_s": {"300 K": [0.052, 0.51, 4.9, 35], "600 K": [0.049, 0.49, 4.7, 33], "900 K": [0.045, 0.45, 4.3, 32]}, "conductivity_over_relaxation_time_by_axis_1e18_per_ohm_m_s": {"best conducting": {"300 K": [0.1, 1.0, 10, 74], "600 K": [0.1, 1.0, 9.6, 72], "900 K": [0.093, 0.93, 9.0, 67]}, "second": {"300 K": [0.026, 0.26, 2.5, 15], "600 K": [0.024, 0.24, 2.3, 15], "900 K": [0.022, 0.22, 2.1, 14]}, "third": {"300 K": [0.024, 0.23, 2.2, 14], "600 K": [0.022, 0.22, 2.1, 14], "900 K": [0.02, 0.2, 1.9, 13]}}, "fermi_level_above_the_conduction_band_bottom_eV": {"300 K": [-0.07, 0.0, 0.11, 0.43], "600 K": [-0.19, -0.07, 0.08, 0.41], "900 K": [-0.34, -0.16, 0.04, 0.38]}, "conductivity_mass_in_electron_masses": {"300 K": [0.55, 0.55, 0.57, 0.82], "600 K": [0.58, 0.58, 0.6, 0.84], "900 K": [0.62, 0.63, 0.65, 0.89]}, "seebeck_mass_in_electron_masses": {"300 K": [0.68, 0.68, 0.69, 0.85], "600 K": [0.69, 0.69, 0.7, 1.0], "900 K": [0.73, 0.73, 0.75, 1.1]}, "highest_power_factor_over_relaxation_time_1e10_W_per_m_K2_s": {"300 K": 4.3, "600 K": 12, "900 K": 25}, "doping_at_that_power_factor_per_cm3": {"300 K": 5e+19, "600 K": 1e+20, "900 K": 1e+21}, "seebeck_coefficient_at_that_power_factor_microvolt_per_K": {"300 K": -131, "600 K": -134, "900 K": -89}, "with_a_coefficient_of_at_least_100_microvolt_per_K": {"highest_power_factor_over_relaxation_time_1e10_W_per_m_K2_s": {"900 K": 24}, "doping_at_that_power_factor_per_cm3": {"900 K": 7e+20}, "seebeck_coefficient_at_that_power_factor_microvolt_per_K": {"900 K": -101}}, "gap_of_these_bands_eV": 3.21}, "ground_state": {"method": "r²SCAN", "program": "dft", "energy_above_hull_meV_per_atom": 0, "magnetic_order": "none"}, "notes_on_the_results": {"notes": ["The bands are r²SCAN's, corrected by a fit to HSE06's own levels at 40 k-points. Near the edges the fit misses a point that is left out of it by about 2 meV, on average.", "The bands have a gap of 3.21 eV, against a gap of 2.23 eV in r²SCAN with spin–orbit coupling.", "Within 0.3 eV of their bottom, the conduction bands have minima at Γ (one valley).", "The highest power factor is sought among the dopings of 10¹⁷ to 10²¹ per cm³ that give the coefficient the carriers' own sign, and leave the Fermi level within 0.5 eV of the gap. At 900 K it is still rising at one of those limits. At 900 K its coefficient is under 100 μV/K in size, so the carriers' own conduction of heat would leave a poor thermoelectric."]}, "run_times": {"this_property": ["r²SCAN+SOC single point with band energies, 8 runs (12 atoms, 60 k-points): from 9 s (bands at 10 k-points) to 30 s (bands at 100 k-points) on 16 vCPUs (AMD EPYC), summing to 3.1 min.", "Gaussian-process model of a hybrid's correction to the bands, 3 runs: 2 s each on 4 vCPUs (AMD EPYC), summing to 6 s.", "HSE06+SOC single point with band energies, 2 runs (12 atoms, 3×3×3 k-mesh, light settings): 60 s (bands at 12 k-points) and 66 s (bands at 18 k-points) on 16 vCPUs (AMD EPYC).", "BoltzTraP2, band interpolation and Boltzmann transport (12 atoms, 9 bands, 492 irreducible k-points): 7 s on 4 vCPUs (AMD EPYC).", "BoltzTraP2, band interpolation and search for valleys (12 atoms, 9 bands, 492 irreducible k-points): 4 s on 4 vCPUs (AMD EPYC).", "Together these used 85 vCPU-minutes."]}}